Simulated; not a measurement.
{"material": "monolayer WSSe (S side down) on Re(0001)", "family": "contacts to monolayer semiconductors", "design": {"channel": "S-down-WSSe", "contact": "Re", "face": null}, "system": "monolayer WSSe (S side down) on Re(0001)", "channel": "WSSe (S side down)", "contact": "Re", "contact_structure": "hcp", "contact_face": "(0001)", "method": "One unstrained sheet on a slab of the contact, relaxed in r²SCAN+rVV10 by our DFT code, with 0.1 eV of Gaussian smearing, from a structure that the learned potential PET-MAD had chosen and relaxed. The free sheet's HSE06 band edges, with spin–orbit shifts from r²SCAN in VASP, are placed by the electrostatic potential at the sheet's innermost atoms. The values are the cells' weighted mean.", "check_against_measurements": {"summary": "Against published spectra of 18 monolayers on clean conductors (such as those of Bruix et al.), hole barriers were 0.20 eV off (root mean square, and 0.64 at worst), and the change from one channel to another 0.13 eV off, while three monolayer transistors' electron barriers (Xing et al. and Liu et al.) were 0.16 to 0.63 eV under the calculated ones. The change from one contact to another is much less sure: in those spectra it was 0.23 eV off, no better than predicting no change (0.20), and in devices, mostly of thicker flakes that were calculated as one sheet, it was 0.34 eV off against 0.42, a gain that rests on one laboratory's series, with only 5 of 14 large calculated changes measured at half their size or more. One more measured contact gave no result, as its relaxation didn't settle. A later comparison, with one spectrum each of MoSSe, WSSe, PtTe₂, phosphorene, arsenene and PbI₂ (such as that of Sakano et al.), was worse: their hole barriers were 0.38 eV off (0.73 for phosphorene), and a change of channel 0.41 eV, against 0.73 for predicting none. Beyond those, only the dichalcogenides of Mo and W, PtSe₂, InSe and GaSe were compared. The other properties, the metallic compounds and most of the other contacts weren't.", "properties": {"electron barrier": {"bar": "missed, with an error of 0.23 eV in a change of contact in spectra, against 0.20 for predicting no change, though it met the bar in devices and, over all the spectra, for a change of channel", "least_change_taken_as_resolved": "0.45 eV"}, "hole barrier": {"bar": "missed, with an error of 0.23 eV in a change of contact in spectra, against 0.20 for predicting no change, though it met the bar in devices and, over all the spectra, for a change of channel", "least_change_taken_as_resolved": "0.45 eV"}}, "failed": {"a barrier's change between two contacts, against spectra": "an error in a change of 0.23 eV, against a bar of 0.40 and 0.20 for predicting no change, though it beat that against devices"}}, "limits": "This is an ideal, clean and static contact to an undoped sheet, unlike a metal that is evaporated straight onto one. The free sheet's edges are moved rigidly, which leaves out the contact's screening of the gap and the mixing of their states. Barriers read from transistors can be far lower. Only pure Fe, Co and Ni have spin, and no charge density wave is looked for. The sheet can shift one thin slab's work function by up to about 0.3 eV.", "notes": ["its edges are moved with the potential at its middle, so once carriers enter a band that lies on one side, the barriers can be off by about 0.3 eV"], "caution": "Some of these results are doubtful; see the notes after them.", "definitions": "The electron barrier is the sheet's conduction edge less the Fermi level, and the hole barrier the Fermi level less its valence edge. The spacing is between the two facing planes of atoms. The work of separation parts the two without letting either relax.", "free_sheet": {"structure": "Janus 2H", "lattice_A": [3.233, 3.233], "ionisation_energy_eV": 5.964, "electron_affinity_eV": 4.034}, "values": {"electron_barrier_eV": 0.509, "hole_barrier_eV": 1.421, "work_function_of_slab_underside_eV": 4.933, "vacuum_level_change_on_adding_sheet_eV": -1.163, "rigid_work_of_separation_J_per_m2": 1.599, "spacing_between_outer_planes_A": 2.371}, "cells": [{"contact_thickness": "4 planes", "contact_strains": [0.0175, 0.0175], "area_A2": 27.16, "weight": 0.5, "values": {"electron_barrier_eV": 0.512, "hole_barrier_eV": 1.418, "work_function_of_slab_underside_eV": 4.967, "vacuum_level_change_on_adding_sheet_eV": -1.194, "rigid_work_of_separation_J_per_m2": 1.614, "spacing_between_outer_planes_A": 2.371}, "largest_force_eV_per_A": 0.017, "structure_from_learned_potential": {"cell_A": [[0.0, 5.6, 0.0], [-4.849, -2.8, 0.0], [0.0, 0.0, 26.092]], "symbols": ["W", "S", "Se", "W", "S", "Se", "W", "S", "Se", "Re", "Re", "Re", "Re", "Re", "Re", "Re", "Re", "Re", "Re", "Re", "Re", "Re", "Re", "Re", "Re"], "positions_A": [[-4.855, 2.797, 17.321], [-4.858, 4.765, 15.839], [-4.852, 4.632, 19.091], [-1.622, 2.798, 17.416], [-1.707, 4.609, 15.839], [-1.593, 4.681, 19.092], [-3.237, 5.597, 17.412], [-3.149, 7.417, 15.838], [-3.265, 7.478, 19.092], [-0.006, 2.682, 13.478], [-2.523, 1.461, 13.478], [-0.001, -0.002, 13.397], [-2.323, -1.345, 13.477], [-4.041, -1.4, 11.371], [-1.616, 0.0, 11.371], [-4.041, 1.4, 11.371], [-1.616, 2.8, 11.371], [0.0, 2.8, 9.068], [-2.425, 1.4, 9.068], [0.0, 0.0, 9.068], [-2.425, -1.4, 9.068], [-4.041, -1.4, 7.0], [-1.616, 0.0, 7.0], [-4.041, 1.4, 7.0], [-1.616, 2.8, 7.0]]}, "structure_after_dft": {"cell_A": [[0.0, 5.6, 0.0], [-4.849, -2.8, 0.0], [0.0, 0.0, 26.092]], "symbols": ["W", "S", "Se", "W", "S", "Se", "W", "S", "Se", "Re", "Re", "Re", "Re", "Re", "Re", "Re", "Re", "Re", "Re", "Re", "Re", "Re", "Re", "Re", "Re"], "positions_A": [[-4.85, 2.799, 17.296], [-4.858, 4.766, 15.818], [-4.846, 4.63, 19.066], [-1.617, 2.799, 17.412], [-1.7, 4.609, 15.818], [-1.589, 4.687, 19.066], [-3.234, 5.599, 17.399], [-3.143, 7.422, 15.818], [-3.266, 7.48, 19.066], [0.002, 2.707, 13.465], [-2.506, 1.444, 13.465], [-0.0, 0.0, 13.393], [-2.346, -1.352, 13.464], [-4.041, -1.4, 11.382], [-1.616, 0.0, 11.382], [-4.041, 1.4, 11.382], [-1.616, 2.8, 11.382], [0.0, 2.8, 9.067], [-2.425, 1.4, 9.067], [0.0, 0.0, 9.067], [-2.425, -1.4, 9.067], [-4.041, -1.4, 7.014], [-1.616, 0.0, 7.014], [-4.041, 1.4, 7.014], [-1.616, 2.8, 7.014]]}}, {"contact_thickness": "5 planes", "contact_strains": [0.0175, 0.0175], "area_A2": 27.16, "weight": 0.5, "values": {"electron_barrier_eV": 0.505, "hole_barrier_eV": 1.425, "work_function_of_slab_underside_eV": 4.899, "vacuum_level_change_on_adding_sheet_eV": -1.133, "rigid_work_of_separation_J_per_m2": 1.584, "spacing_between_outer_planes_A": 2.372}, "largest_force_eV_per_A": 0.009, "structure_from_learned_potential": {"cell_A": [[0.0, 5.6, 0.0], [-4.849, -2.8, 0.0], [0.0, 0.0, 28.309]], "symbols": ["W", "S", "Se", "W", "S", "Se", "W", "S", "Se", "Re", "Re", "Re", "Re", "Re", "Re", "Re", "Re", "Re", "Re", "Re", "Re", "Re", "Re", "Re", "Re", "Re", "Re", "Re", "Re"], "positions_A": [[-8.087, 2.798, 19.628], [-7.999, 4.617, 18.055], [-8.115, 4.679, 21.309], [-4.854, 2.798, 19.537], [-4.858, 4.766, 18.056], [-4.852, 4.632, 21.307], [-6.472, 5.598, 19.632], [-6.556, 7.41, 18.056], [-6.443, 7.482, 21.309], [-0.006, 2.679, 15.693], [-2.526, 1.462, 15.693], [-0.002, -0.002, 15.61], [-2.32, -1.344, 15.692], [-4.041, -1.4, 13.575], [-1.616, 0.0, 13.575], [-4.041, 1.4, 13.575], [-1.616, 2.8, 13.575], [0.0, 2.8, 11.331], [-2.425, 1.4, 11.331], [0.0, 0.0, 11.331], [-2.425, -1.4, 11.331], [-4.041, -1.4, 9.078], [-1.616, 0.0, 9.078], [-4.041, 1.4, 9.078], [-1.616, 2.8, 9.078], [0.0, 2.8, 7.0], [-2.425, 1.4, 7.0], [0.0, 0.0, 7.0], [-2.425, -1.4, 7.0]]}, "structure_after_dft": {"cell_A": [[0.0, 5.6, 0.0], [-4.849, -2.8, 0.0], [0.0, 0.0, 28.309]], "symbols": ["W", "S", "Se", "W", "S", "Se", "W", "S", "Se", "Re", "Re", "Re", "Re", "Re", "Re", "Re", "Re", "Re", "Re", "Re", "Re", "Re", "Re", "Re", "Re", "Re", "Re", "Re", "Re"], "positions_A": [[-8.083, 2.799, 19.617], [-7.992, 4.62, 18.034], [-8.116, 4.682, 21.281], [-4.85, 2.799, 19.51], [-4.856, 4.768, 18.034], [-4.847, 4.63, 21.281], [-6.467, 5.599, 19.625], [-6.552, 7.41, 18.034], [-6.437, 7.486, 21.281], [0.003, 2.69, 15.686], [-2.522, 1.452, 15.686], [-0.0, 0.0, 15.59], [-2.331, -1.342, 15.686], [-4.041, -1.4, 13.567], [-1.616, 0.0, 13.567], [-4.041, 1.4, 13.567], [-1.616, 2.8, 13.567], [0.0, 2.8, 11.336], [-2.425, 1.4, 11.336], [0.0, 0.0, 11.336], [-2.425, -1.4, 11.336], [-4.041, -1.4, 9.107], [-1.616, 0.0, 9.107], [-4.041, 1.4, 9.107], [-1.616, 2.8, 9.107], [0.0, 2.8, 7.023], [-2.425, 1.4, 7.023], [0.0, 0.0, 7.023], [-2.425, -1.4, 7.023]]}}], "notes_on_the_results": {"notes": ["the sheet is polar, so its ionisation energy and affinity are those of the side that faces the contact; on the free sheet's far side the vacuum level differs from that side's by −0.71 eV, in r²SCAN", "the sheet is chemically bound, by over 1 J/m², so mixed states may lie in its gap, and the barriers only say where the free sheet's edges would lie"]}, "run_times": ["starting structure from the learned potential PET-MAD, 2 runs (25 to 29 atoms): 26 to 30 s each on 16 vCPUs (AMD EPYC).", "r²SCAN+rVV10 relaxation in our DFT code, 2 runs (25 to 29 atoms): 64 to 78 s each on 16 vCPUs (AMD EPYC).", "r²SCAN+rVV10 single point in our DFT code, 2 runs (25 to 29 atoms): 71 to 78 s each on 16 vCPUs (AMD EPYC).", "r²SCAN+rVV10 single points on the whole and its two parts in our DFT code, 2 runs (25 to 29 atoms): 51 to 112 s each on 16 vCPUs (AMD EPYC, Intel Xeon)."]}